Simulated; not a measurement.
{"formula": "Zr2CuAuIn2", "space_group": "Pm", "property": "Bader charges", "method": {"name": "r²SCAN, with Bader's analysis of the density", "program": "our DFT code", "known_error": "In our tests on over 100 crystals, our DFT code's and VASP's mean charges of an element differed by 0.01 e in the median, and by about 0.3 e at most, in perchlorates, where our DFT code's match a calculation with all the electrons."}, "notes": ["Sites are numbered by element in the order of the structure's list, and are given only where an element's atoms differ by 0.05 e or more.", "A Bader charge is not an oxidation state: in a salt it's usually smaller, and in an alloy it also counts how the atoms share the space.", "Our own script averages the atoms' charges, and gives any maximum of the density on a bond between two like atoms of a non-metal or metalloid to those atoms.", "The values leave out spin–orbit coupling.", "The remaining notes are on the crystal's structure and ground state.", "In an intermetallic compound, boride, carbide or silicide of a transition metal, the gap in r²SCAN can be too wide as well as too narrow."], "values": {"mean_charges_e": {"Zr": 1.61, "Cu": -1.15, "Au": -1.81, "In": -0.13}, "charges_of_unlike_sites_e": {"Zr1": 1.51, "Zr2": 1.61, "Zr3": 1.65, "Zr4": 1.66, "Zr5": 1.6, "Zr6": 1.67, "Zr7": 1.56, "Zr8": 1.61, "In1": 0.01, "In2": -0.29, "In3": -0.11, "In4": -0.12, "In5": -0.25, "In6": -0.13, "In7": 0.16, "In8": -0.28}, "mean_basin_volumes_Å3": {"Zr": 16.2, "Cu": 19.6, "Au": 27.9, "In": 23.9}}, "structure": {"cell": {"a": 7.779, "b": 4.48, "c": 14.864, "beta": 99.83}, "sites": [["Zr", "1a", 0, 0, 0], ["Zr", "1a", 0.243, 0, 0.7503], ["Zr", "1a", 0.4917, 0, 0.5016], ["Zr", "1a", 0.7463, 0, 0.2439], ["Zr", "1b", 0.0036, 0.5, 0.5028], ["Zr", "1b", 0.2456, 0.5, 0.2437], ["Zr", "1b", 0.5006, 0.5, 0.0031], ["Zr", "1b", 0.7572, 0.5, 0.7548], ["Cu", "1a", 0.185, 0, 0.5645], ["Cu", "1a", 0.6869, 0, 0.0614], ["Cu", "1a", 0.9389, 0, 0.8149], ["Cu", "1b", 0.1859, 0.5, 0.0607], ["Au", "1a", 0.4331, 0, 0.3098], ["Au", "1b", 0.4366, 0.5, 0.8142], ["Au", "1b", 0.686, 0.5, 0.5653], ["Au", "1b", 0.9357, 0.5, 0.3103], ["In", "1a", 0.1234, 0, 0.3805], ["In", "1a", 0.3706, 0, 0.1172], ["In", "1a", 0.6352, 0, 0.8795], ["In", "1a", 0.8832, 0, 0.6303], ["In", "1b", 0.1177, 0.5, 0.8784], ["In", "1b", 0.3634, 0.5, 0.624], ["In", "1b", 0.6235, 0.5, 0.3754], ["In", "1b", 0.8723, 0.5, 0.1173]], "relaxed_in": "r²SCAN", "starting_structure": "a calculated one from the Open Quantum Materials Database"}, "ground_state": {"method": "r²SCAN", "program": "our DFT code", "energy_above_hull_meV_per_atom": 16, "magnetic_order": "none"}, "notes_on_the_results": {"notes": ["The remaining notes are on the crystal's structure and ground state.", "Spin–orbit coupling takes the ground state's density of states at the Fermi level from 0.00 to 0.03 per eV per atom."]}, "run_times": {"this_property": ["Our DFT code, r²SCAN single point with Bader charges (24 atoms, 210 k-points): 2.5 min on 16 vCPUs (Intel Xeon)."]}}